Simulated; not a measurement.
{"formula": "P2SeO7", "space_group": "Pa-3", "property": "refractive index and optical absorption", "method": {"name": "r²SCAN by independent particles, moved to HSE06's gap, without excitons, local fields, phonons or spin–orbit coupling", "program": "dft", "known_error": "In our tests on 54 crystals with direct gaps over 1.2 eV, it missed the refractive index measured below the gap by 3% on average, while Abbe numbers were about a quarter too high, and absorption near the edge was often only half the measured."}, "notes": ["The remaining notes are on the crystal's structure and ground state.", "The gap in r²SCAN is typically 20 to 30% too narrow, by our tests."], "caution": "Some of these results are doubtful; see the notes after them.", "values": {"refractive_index_at_long_wavelengths": 1.87, "electronic_permittivity": 3.48, "refractive_index_at_589_nm": 1.91, "abbe_number": 24, "onset_of_direct_absorption_at_1_per_μm_eV": 4.92, "onset_above_band_gap_eV": 0.0, "onset_of_direct_absorption_at_10_per_μm_eV": 4.99, "direct_absorption_at_589_nm_per_μm": 0, "efficiency_of_an_ideal_solar_cell_0.5_μm_thick_by_direct_absorption_percent": 0.0}, "structure": {"cell": {"a": 8.154}, "sites": [["P", "8c", 0.3876, 0.3876, 0.3876], ["Se", "4a", 0, 0, 0], ["O", "4b", 0.5, 0.5, 0.5], ["O", "24d", 0.0462, 0.7141, 0.3903]], "relaxed_in": "r²SCAN", "starting_structure": "a calculated one from the Open Quantum Materials Database"}, "ground_state": {"method": "r²SCAN", "program": "dft", "energy_above_hull_meV_per_atom": 114, "magnetic_order": "none"}, "notes_on_the_results": {"notes": ["Every transition is moved up by 0.97 eV, which makes the least direct gap 4.92 eV, as in HSE06. That is also its band gap.", "The transition across r²SCAN's least direct gap, at R, is weak: its Kane energy 2|p|²/m is 0.91 eV, as a mean over polarisations. Several states lie at each end, and the Kane energy is summed over those at one end. The first transition at that point whose mean Kane energy is 1 eV or more lies 0.37 eV higher. But absorption is strong just above that gap, so the transition across the least direct gap doesn't describe the edge.", "Up to 12 eV, the mean ε₂, smoothed by 0.1 eV, has peaks of 7.9 at 5.4 eV, 5.3 at 6.2 eV, 2.9 at 7.9 eV and 1.4 at 9.2 eV.", "Spin–orbit coupling, which is left out, narrows the least direct gap by 0.17 eV, and may move the onsets by as much.", "The onsets share the error of HSE06's gap. In our tests on crystals other than halides to which it gave 4 to 6 eV, HSE06 missed 14 measured band gaps by 0.4 eV on average, nearly always too narrow, and 28 edges of absorption by as much, either way."]}, "run_times": {"this_property": ["HSE06 single point with band energies (40 atoms, 3×3×3 k-mesh, bands at 3 k-points): 35 s on 16 vCPUs (AMD EPYC).", "r²SCAN single point with independent-particle optics (40 atoms, 32 k-points, 253 bands, k·p interpolation between the k-points): 85 s on 4 vCPUs (AMD EPYC).", "r²SCAN single point with independent-particle optics (40 atoms, 32 k-points, 1 k-point for the optics, 68 empty bands): 26 s on 4 vCPUs (AMD EPYC).", "Together these used 17 vCPU-minutes."]}}